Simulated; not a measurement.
{"formula": "C6H15ClN2O", "space_group": "P2_1", "property": "band gap under pressure", "method": {"name": "r²SCAN+rVV10, from cells of slightly less and more volume with the shape and atoms relaxed, at 0 K", "program": "dft", "known_error": "In our tests of r²SCAN on nine mostly stiff crystals without moments, the gap's dE/d ln V was on average 1.0 eV from the measured one and its dE/dP 7 meV per GPa, though a soft crystal's error per GPa can be many times that."}, "notes": ["Its molecules, chains or layers are only weakly bound to one another, so the modulus, and any slope per GPa, is rough.", "The remaining notes are on the crystal's structure and ground state.", "In a crystal of molecules, the gap in r²SCAN+rVV10 was typically 35 to 45% narrower than by G₀W₀ in our tests."], "caution": "Some of these results are doubtful; see the notes after them.", "values": {"gap_slope_with_pressure_meV_per_GPa": 19.1, "gap_slope_with_log_volume_eV": -0.24, "least_direct_gap_slope_with_log_volume_eV": -0.36, "hydrostatic_bulk_modulus_GPa": 12.3}, "structure": {"cell": {"a": 7.607, "b": 4.76, "c": 12.148, "beta": 95.32}, "sites": [["C", "2a", 0.0429, -0.0296, 0.3644], ["C", "2a", 0.0747, 0.6515, 0.8225], ["C", "2a", 0.0779, 1, 0.1312], ["C", "2a", 0.1218, 0.5053, 0.7163], ["C", "2a", 0.2681, 0.6646, 0.6641], ["C", "2a", 0.3591, 0.4878, 0.5817], ["H", "2a", 0.0085, 0.8823, 0.4425], ["H", "2a", 0.041, 0.8719, 0.8071], ["H", "2a", 0.1068, 0.1735, 0.3821], ["H", "2a", 0.1407, 0.8315, 0.3324], ["H", "2a", 0.1729, 0.297, 0.7411], ["H", "2a", 0.183, 0.6723, 0.9872], ["H", "2a", 0.2116, 0.8556, 0.6243], ["H", "2a", 0.2681, 0.4189, 0.5121], ["H", "2a", 0.242, 0.3433, 0.1516], ["H", "2a", 0.2972, 0.4585, 0.9079], ["H", "2a", 0.3155, 0.8078, 0.8979], ["H", "2a", 0.3388, 0.0312, 0.1127], ["H", "2a", 0.3684, 0.7367, 0.728], ["H", "2a", 0.418, 0.3015, 0.6228], ["H", "2a", 0.4643, 0.6067, 0.5478], ["O", "2a", 0.056, 0.7544, 0.0974], ["N", "2a", 0.2268, 0.6455, 0.9092], ["N", "2a", 0.2296, 0.137, 0.1324], ["Cl", "2a", 0.4832, 0.1423, 0.8733]], "relaxed_in": "r²SCAN+rVV10", "starting_structure": "a measured one from the Crystallography Open Database"}, "ground_state": {"method": "r²SCAN+rVV10", "program": "dft", "energy_above_hull_meV_per_atom": 74, "band_gap_eV": 4.97, "magnetic_order": "none"}, "notes_on_the_results": {"notes": ["With 2% less and more volume (steps of 0.02 in ln V), and the shape and atoms relaxed, the pressure changes by +0.27 and −0.22 GPa, which is a bulk modulus of 12.3 GPa. Each 1% of volume changes a by 0.09%, b by 0.34% and c by 0.54%, and the angles too.", "The r²SCAN+rVV10 gap changes by +3 meV when squeezed and by −6 meV when stretched, so dE/d ln V is −0.24 eV and dE/dP is 19.1 meV per GPa. The two sides differ, so that slope is rough.", "The least direct gap changes by +6 meV when squeezed and by −9 meV when stretched, so its dE/d ln V is −0.36 eV and its dE/dP is 29.2 meV per GPa.", "A slope of under 1 eV in the volume is within the method's error, so even its sign is unsure.", "The remaining notes are on the crystal's structure and ground state.", "Its volume ends 6% smaller than in the measured structure from which it began. The calculation leaves out thermal and zero-point expansion."]}, "run_times": {"this_property": ["r²SCAN+rVV10 relaxation in a fixed cell, 7 runs (50 atoms, 100 k-points): from 35 s (1 step) to 1.8 min (10 steps) on 16 vCPUs, summing to 8.2 min.", "r²SCAN+rVV10 single point with band energies, 3 runs (50 atoms, 24 k-points, bands at 33 k-points): 15 to 19 s each on 16 vCPUs (Intel Xeon), summing to 50 s.", "Together these used 2.4 vCPU-hours."]}}